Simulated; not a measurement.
{"formula": "Sr3CaSn4O12", "space_group": "Pm", "property": "relaxed structure and formation energy", "method": {"name": "r²SCAN", "program": "dft", "known_error": "On oxides and halides in our tests, it missed measured formation enthalpies by 0.07 eV per atom and volumes by 1% on average. Its competing phases and elements may have used any of our builds. Put on one zero, their energies agreed within 0.13 meV per atom in nine of ten, but about one magnetic run in fifty ended in another state."}, "notes": ["A learned potential took the relaxation's first steps, and DFT finished it. No distortion of lower symmetry was looked for, except any that an order of spins or orbitals brings, so the crystal may be unstable against one.", "The values with spin–orbit coupling rest on a further run, with no atom moved. All the others leave it out.", "The hull is built from a list of measured and predicted phases of these elements, in the same method. Most of those were relaxed by a learned potential and then loosely by DFT, which in a few left the potential's cell as it was.", "A label such as Sr1 counts that element's sites, in the structure's order.", "The formation energy is relative to fcc Sr (ferromagnetic in r²SCAN, unlike the real metal; the moments lower that metal by about 8 meV per Sr atom), fcc Ca, grey Sn and O₂ molecules.", "Our list of phases has no other structure of this formula, so none was compared.", "The relaxed crystal is itself among the listed phases, one from the Materials Project.", "The gap in r²SCAN is typically 20 to 30% too narrow, by our tests."], "values": {"formation_energy_eV_per_atom": -2.478, "energy_above_hull_meV_per_atom": 8, "cohesive_energy_eV_per_atom": 5.21, "band_gap_eV": 2.76, "gap_is_direct": false, "least_direct_gap_eV": 2.84, "density_g_per_cm3": 6.17, "volume_Å3_per_atom": 13.06, "magnetic_order": "none", "formation_energy_with_spin_orbit_eV_per_atom": -2.473, "band_gap_with_spin_orbit_eV": 2.77, "least_direct_gap_with_spin_orbit_eV": 2.84, "dimensions_of_bonding": 3, "is_polar": true, "nearest_neighbours_Å": {"Sn–O": 2.05, "Ca–O": 2.39, "Sr–O": 2.49}, "neighbours": {"Sr1 and Sr2": "10 O at 2.49 to 3.21 Å [more O from 3.36 Å]", "Sr3": "10 O (8 at 2.49 to 2.79 and 2 at 3.16 to 3.23 Å) [2 more O at 3.37 Å]", "Ca": "8 O at 2.39 to 2.82 Å [2 more O at 3.33 to 3.36 Å]", "Sn1 and Sn2": "6 O at 2.05 to 2.08 Å [SnO₆ octahedron]", "O1 and O2": "2 Sn at 2.07 Å (156 to 158° apart) and 4 Sr (2 at 2.49 to 2.65 and 2 at 3.14 to 3.21 Å)", "O3": "2 Sn at 2.05 Å (154° apart), 1 Ca at 2.43 Å and 1 Sr at 2.49 Å", "O4": "2 Sn at 2.06 Å (151° apart), 1 Ca at 2.39 Å and 2 Sr at 2.67 and 3.16 Å", "O5": "2 Sn at 2.06 Å (156° apart), 2 Sr at 2.49 and 2.72 Å and 1 Ca at 2.82 Å", "O6": "2 Sn at 2.05 and 2.06 Å (155° apart) and 3 Sr (1 at 2.50 and 2 at 2.79 Å)", "O7": "2 Sn at 2.06 Å (158° apart), 2 Sr at 2.51 and 2.84 Å and 1 Ca at 2.69 Å", "O8": "2 Sn at 2.07 and 2.08 Å (151° apart), 1 Ca at 2.44 Å and 2 Sr at 2.75 and 2.88 Å"}, "shortest_distances_of_other_pairs_Å": {"Ca–Sn": 3.29, "Sr–Sn": 3.34, "Sr–Ca": 3.91, "Sr–Sr": 3.94, "Sn–Sn": 3.99}, "lowest_mixture_of_other_formulas": [{"formula": "SrSnO3", "space_group": "Pnma", "share_of_atoms": 0.75, "formation_energy_eV_per_atom": -2.482, "structure_is_from": "the Materials Project"}, {"formula": "CaSnO3", "space_group": "Pnma", "share_of_atoms": 0.25, "formation_energy_eV_per_atom": -2.5, "structure_is_from": "the Materials Project"}], "energy_above_that_mixture_meV_per_atom": 8}, "structure": {"cell": {"a": 5.672, "b": 8.047, "c": 5.721, "beta": 89.93}, "sites": [["Sr", "1a", 0, 0, 0], ["Sr", "1a", 0.4836, 0, 0.4932], ["Sr", "1b", 0.4975, 0.5, 0.5594], ["Ca", "1b", 0.9841, 0.5, 0.0738], ["Sn", "2c", 0.4922, 0.2523, 0.0279], ["Sn", "2c", 0.993, 0.2517, 0.5307], ["O", "1a", 0.5627, 0, 0.0372], ["O", "1a", 0.9206, 0, 0.5507], ["O", "1b", 0.0632, 0.5, 0.4916], ["O", "1b", 0.4007, 0.5, 0.0158], ["O", "2c", 0.2069, 0.2113, 0.244], ["O", "2c", 0.2836, 0.2151, 0.7393], ["O", "2c", 0.708, 0.288, 0.3127], ["O", "2c", 0.787, 0.299, 0.8224]], "relaxed_in": "r²SCAN", "before_relaxation": {"source": "a calculated one from the Materials Project", "space_group": "Pm", "cell": {"a": 5.748, "b": 8.144, "c": 5.803, "beta": 90.05}, "sites": [["Sr", "1a", 0, 0, 0], ["Sr", "1a", 0.4829, 0, 0.4936], ["Sr", "1b", 0.4976, 0.5, 0.5633], ["Ca", "1b", 0.9816, 0.5, 0.0773], ["Sn", "2c", 0.4912, 0.2527, 0.0303], ["Sn", "2c", 0.9925, 0.2523, 0.5321], ["O", "1a", 0.5682, 0, 0.0462], ["O", "1a", 0.9144, 0, 0.5525], ["O", "1b", 0.0688, 0.5, 0.493], ["O", "1b", 0.3939, 0.5, 0.012], ["O", "2c", 0.2051, 0.2089, 0.2451], ["O", "2c", 0.2842, 0.2104, 0.7404], ["O", "2c", 0.7074, 0.2937, 0.3144], ["O", "2c", 0.7874, 0.3002, 0.8251]]}}, "notes_on_the_results": {"notes": ["Through its 10 O, Sr1 shares faces with 2 Sr and 4 Sn, edges with 2 Sr, 2 Ca and 4 Sn, and corners with 8 Sr. Through its 10 O, Sr2 shares faces with 2 Sr and 4 Sn, edges with 4 Sr and 4 Sn, and corners with 4 Sr and 4 Ca. Through its 10 O, Sr3 shares faces with 1 Ca and 4 Sn, edges with 2 Sr, 2 Ca and 4 Sn, and corners with 8 Sr and 1 Ca. Through its 8 O, Ca shares faces with 1 Sr and 2 Sn, edges with 4 Sr and 4 Sn, and corners with 5 Sr and 2 Sn. Through its 6 O, Sn1 shares faces with 3 Sr, edges with 3 Sr and 2 Ca, and corners with 6 Sn (Sn–O–Sn 151 to 158°). Through its 6 O, Sn2 shares faces with 3 Sr and 1 Ca, edges with 3 Sr, and corners with 1 Ca and 6 Sn (Sn–O–Sn 151 to 158°).", "No moments survive from a start with parallel spins.", "The band gap is indirect, from the zone-boundary point k = (0.5, 0, 0.5) to Γ. The least direct gap lies at Γ. Here k is in the reciprocal axes of the conventional cell."]}, "run_times": {"relaxation_and_ground_state": ["The learned potential PET-MAD, first guess at the structure, which DFT may not use (20 atoms): 15 s on 4 vCPUs (AMD EPYC).", "r²SCAN single point, 3 runs (20 atoms): from 14 s (24 k-points) to 85 s (150 k-points) on 4 vCPUs, summing to 2.2 min.", "r²SCAN relaxation (20 atoms, 36 k-points, 4 steps): 21 s on 4 vCPUs (Intel Xeon 6975P-C).", "r²SCAN single point with band energies (20 atoms, 36 k-points, bands at 98 k-points): 34 s on 16 vCPUs (AMD EPYC).", "r²SCAN single point with band energies, 2 runs (20 atoms, 36 k-points): 25 s (bands at 19 k-points) and 26 s (bands at 9 k-points) on 4 vCPUs (AMD EPYC).", "r²SCAN+SOC single point with band energies (20 atoms, 24 k-points, bands at 13 k-points): 25 s on 16 vCPUs (AMD EPYC).", "Together these used 30 vCPU-minutes."]}}